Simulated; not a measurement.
{"formula": "MgAu5", "space_group": "P-62m", "property": "relaxed structure and formation energy", "method": {"name": "r²SCAN", "program": "dft", "known_error": "On alloys and other crystals with few anions or none in our tests, it missed measured formation enthalpies by 0.05 eV per atom and volumes by 1.5% on average. Its competing phases and elements may have used any of our builds. Put on one zero, their energies agreed within 0.13 meV per atom in nine of ten, but about one magnetic run in fifty ended in another state."}, "notes": ["A learned potential took the relaxation's first steps, and DFT finished it. No distortion of lower symmetry was looked for, except any that an order of spins or orbitals brings, so the crystal may be unstable against one.", "The values with spin–orbit coupling rest on a further run, with no atom moved. All the others leave it out.", "The hull is built from a list of measured and predicted phases of these elements, in the same method. Most of those were relaxed by a learned potential and then loosely by DFT, which in a few left the potential's cell as it was.", "In our tests the cohesive energies of 22 transition metals missed by 0.4 eV per atom on average, and a compound carries its elements' errors in proportion.", "The states at the Fermi level are averaged over about 0.1 eV.", "A label such as Au1 counts that element's sites, in the structure's order.", "The formation energy is relative to hcp Mg and fcc Au.", "The relaxed crystal is itself among the listed phases, one from the Materials Project."], "structure": {"cell": {"a": 5.039, "c": 4.759}, "sites": [["Mg", "1a", 0, 0, 0], ["Au", "2c", "1/3", "2/3", 0], ["Au", "3g", 0.3285, 0, 0.5]], "relaxed_in": "r²SCAN", "before_relaxation": {"source": "a calculated one from the Materials Project", "space_group": "P-62m", "cell": {"a": 5.026, "c": 4.783}, "sites": [["Mg", "1a", 0, 0, 0], ["Au", "2c", "1/3", "2/3", 0], ["Au", "3g", 0.3292, 0, 0.5]]}}, "values": {"formation_energy_eV_per_atom": -0.259, "energy_above_hull_meV_per_atom": 20, "cohesive_energy_eV_per_atom": 3.4, "band_gap_eV": 0.0, "states_at_fermi_level_per_eV_per_atom": 0.26, "unenhanced_sommerfeld_coefficient_mJ_per_K2_per_mol_of_atoms": 0.62, "density_g_per_cm3": 16.01, "volume_Å3_per_atom": 17.44, "magnetic_order": "none", "formation_energy_with_spin_orbit_eV_per_atom": -0.262, "band_gap_with_spin_orbit_eV": 0.0, "states_at_fermi_level_with_spin_orbit_per_eV_per_atom": 0.27, "dimensions_of_bonding": 3, "is_polar": false, "nearest_neighbours_Å": {"Au–Au": 2.87, "Mg–Au": 2.9}, "neighbours": {"Mg": "12 Au (6 at 2.90 and 6 at 2.91 Å) [anticuboctahedron]", "Au1": "9 Au (3 at 2.91 and 6 at 2.92 Å) and 3 Mg at 2.91 Å [anticuboctahedron]", "Au2": "10 Au (2 at 2.87, 4 at 2.92 and 4 at 2.93 Å) and 2 Mg at 2.90 Å [anticuboctahedron]"}, "lowest_mixture_of_other_formulas": [{"formula": "Mg2Au9", "space_group": "C2/m", "share_of_atoms": 0.833, "formation_energy_eV_per_atom": -0.304, "structure_is_by_analogy": true}, {"formula": "MgAu10", "space_group": "C2/m", "share_of_atoms": 0.167, "formation_energy_eV_per_atom": -0.155, "structure_is_by_analogy": true}], "energy_above_that_mixture_meV_per_atom": 20}, "notes_on_the_results": {"notes": ["Another structure of this formula, one from Alexandria in space group Cmmm, lies 16 meV per atom below the crystal. That structure has a formation energy of −0.275 eV per atom and 17.4 Å³ per atom, and is listed with 6 atoms in its primitive cell. On its own mesh of k-points, that structure's gap is zero in r²SCAN.", "No lower state came from starting with parallel spins."]}, "run_times": {"relaxation_and_ground_state": ["The learned potential PET-MAD, first guess at the structure, which DFT may not use (6 atoms): 15 s on 4 vCPUs (AMD EPYC).", "r²SCAN single point, 5 runs (6 atoms): from 6 s (392 k-points, light settings) to 19 s (392 k-points, spin-polarised, light settings) on 4 vCPUs, summing to 63 s.", "r²SCAN relaxation, 2 runs (6 atoms): 19 s (8×8×8 k-mesh, 5 steps) and 27 s (1,100 k-points, 4 steps) on 4 vCPUs (Intel Xeon 6975P-C).", "r²SCAN single point with band energies (6 atoms, 8×8×8 k-mesh, bands at 188 k-points): 26 s on 4 vCPUs (Intel Xeon 6975P-C).", "r²SCAN single point with density of states (6 atoms, 6×6×6 k-mesh, 12×12×12 k-mesh for the density of states): 27 s on 4 vCPUs (Intel Xeon Platinum 8175M).", "r²SCAN+SOC single point with density of states (6 atoms, 6×6×6 k-mesh, 12×12×12 k-mesh for the density of states): 86 s on 4 vCPUs (Intel Xeon Platinum 8375C).", "Together these used 18 vCPU-minutes."]}}